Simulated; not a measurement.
{"material": "amorphous Sb₅₅S₁₇Te₁₇Se₁₁", "family": "selector and phase-change alloys", "design": {"base": "Sb", "second": "Se", "second_percent": 11, "third": "Te", "third_percent": 17, "fourth": "S", "fourth_percent": 17}, "nominal_atomic_percent": {"S": 17.0, "Sb": 55.0, "Se": 11.0, "Te": 17.0}, "method": "One cell of this glass, which learned potentials quenched from the melt and DFT then relaxed. One cell's values scatter about the glass's. The melts were cooled under a load, which was chosen to bring six trial glasses near their measured densities. So fast a quench leaves more disorder than a real glass has, and the composition may really crystallise or unmix. VASP then calculated the cells in r²SCAN+rVV10 at one k-point, without spin. A cell counts as relaxed if no force is over 0.15 eV/Å. A learned potential proposes how the ions follow a strain or a field, and directions in which it slides are pinned. That can leave one cell's modulus a fifth too high. The moduli are Voigt's averages, an upper bound. Neighbours are counted within 0.4 Å of the sum of their covalent radii but not across four-membered rings, and their means are over the atoms. The mean bond length averages each kind of bond's median. The formation energy is from the elements' crystals and molecules, whose runs had their own cutoff and k-meshes, with no correction. The electrons' responses are plain r²SCAN's. The spectrum is of independent electrons on a finer mesh, with the empty bands raised by HSE06's shift. Tauc's line is fitted where α is 100,000 to 400,000 per cm. The index is at 1550 nm, from that spectrum alone. The index leaves out the defects' absorption, below the Tauc gap or under 0.25 eV in r²SCAN. A nearly gapless cell's index can be a fifth from the others'.", "check_against_measurements": {"summary": "Against measurements on chalcogenide films and glasses, this method's mean error, and its root-mean-square error in a change, were: density 3% low and 4% (32 cases, and 1 with no value); Young's modulus 14% low and 20% (32 cases); index 7% high and 11% (18 cases); dielectric constant κ 4% high and 24% (8 cases, and 2 with no value); Tauc gap 22% low and 29% (27 cases). Over amorphous materials of all sorts, they were 1% high and 2% for 50 bond lengths, and 1% high and 13% for 53 coordination numbers. Between like materials the Tauc gap did no better than predicting no change. There were too few cases to judge dielectric constant κ. No formation energy or thermal conductivity was compared.", "properties": {"density": {"bar": "met", "least_change_taken_as_resolved": "10%"}, "Young's modulus": {"bar": "missed, with an error in a change of 20%, against a bar of 13% and 44% for predicting no change", "least_change_taken_as_resolved": "22%"}, "refractive index": {"bar": "missed, with an error in a change of 11%, against a bar of 3.5% and 22% for predicting no change", "least_change_taken_as_resolved": "13%"}, "mean bond length": {"bar": "missed, with an error in a change of 2.7% among films, against a bar of 2% and 22% for predicting no change", "least_change_taken_as_resolved": "4%"}, "mean coordination number": {"bar": "missed, with an error in a change of 13% (15% among films), against a bar of 10% and 69% for predicting no change", "least_change_taken_as_resolved": "17%"}}, "failed": {"Tauc gap, between like materials": "an error in a change of 29%, against a bar of 9% and 24% for predicting no change"}}, "atoms_in_the_cell": {"S": 17, "Sb": 54, "Se": 11, "Te": 17}, "density_g_per_cm3": 5.558, "youngs_modulus_gpa": 25.625, "mean_coordination": 2.667, "mean_bond_length_angstrom": 2.765, "formation_energy_ev_per_atom": -0.055, "refractive_index": 5.077, "tauc_gap_ev": 0.397, "bulk_modulus_gpa": 20.197, "shear_modulus_gpa": 9.943, "hse06_gap_between_levels_at_gamma_ev": 0.633, "failures": ["It gave no response to a field. Its gap in r²SCAN is under 0.25 eV, which is too narrow for a finite field."], "structure_from_the_learned_potential": {"cubic_cell_side_angstrom": 14.337, "positions_angstrom": {"S": [[13.889, 2.899, 4.012], [8.256, 7.193, 13.612], [8.577, 10.489, 6.802], [12.362, 13.67, 7.875], [7.289, 1.012, 0.272], [13.628, 8.543, 3.272], [12.884, 6.287, 10.218], [6.006, 9.162, 4.655], [5.462, 6.962, 1.735], [10.592, 14.121, 14.196], [1.462, 8.84, 10.223], [1.393, 1.223, 9.058], [10.874, 9.222, 12.189], [13.069, 14.069, 11.364], [0.505, 14.024, 2.197], [1.189, 6.156, 12.472], [5.878, 2.139, 5.753]], "Sb": [[0.39, 1.953, 6.167], [0.071, 10.86, 2.518], [5.527, 14.046, 5.416], [12.556, 0.032, 3.722], [9.209, 5.494, 3.089], [4.822, 10.709, 3.134], [9.78, 4.724, 10.938], [9.724, 4.408, 7.968], [12.436, 9.764, 6.423], [11.676, 11.749, 12.117], [10.492, 5.979, 13.473], [3.065, 10.59, 11.722], [2.335, 10.235, 5.987], [10.845, 0.609, 9.391], [1.088, 3.016, 10.776], [0.493, 5.158, 8.806], [8.983, 8.938, 3.199], [14.023, 8.219, 11.799], [7.224, 5.961, 11.022], [6.901, 13.129, 7.896], [8.297, 13.268, 13.82], [5.455, 9.288, 0.657], [14.157, 12.975, 9.466], [10.402, 10.622, 8.535], [3.747, 1.515, 8.25], [9.991, 2.158, 12.176], [9.398, 12.682, 10.437], [13.328, 2.464, 0.538], [0.86, 7.985, 7.108], [10.256, 10.985, 4.859], [12.722, 4.921, 4.883], [8.685, 1.056, 7.491], [11.41, 6.851, 8.218], [9.023, 3.664, 0.17], [13.82, 14.016, 14.168], [5.424, 9.33, 8.649], [9.008, 9.53, 13.694], [13.475, 7.27, 1.18], [3.094, 6.336, 14.216], [5.612, 1.821, 12.897], [7.63, 7.892, 7.359], [5.089, 13.929, 9.988], [4.761, 7.026, 4.076], [3.037, 12.891, 0.814], [10.039, 13.885, 5.412], [2.724, 6.549, 10.322], [5.068, 8.445, 11.362], [8.246, 0.241, 3.307], [1.822, 2.903, 0.151], [6.242, 3.128, 3.509], [9.234, 8.204, 9.727], [1.058, 6.165, 4.886], [2.323, 1.828, 2.815], [10.579, 1.395, 1.971]], "Se": [[1.32, 5.675, 1.643], [4.37, 0.386, 2.042], [12.437, 3.428, 12.674], [3.931, 4.046, 2.871], [6.915, 5.406, 4.723], [10.761, 8.98, 1.327], [12.11, 5.292, 2.197], [3.093, 14.087, 6.304], [12.994, 10.581, 10.175], [2.894, 8.925, 0.109], [2.616, 9.285, 3.522]], "Te": [[10.357, 7.218, 5.063], [7.872, 12.011, 2.099], [6.387, 4.449, 13.628], [2.311, 4.076, 6.502], [5.112, 12.078, 13.363], [7.227, 10.384, 11.01], [14.318, 11.82, 5.772], [3.695, 7.217, 7.487], [7.279, 1.795, 10.637], [2.051, 0.288, 13.063], [3.237, 11.855, 9.197], [12.71, 3.26, 7.676], [3.827, 3.661, 10.738], [6.891, 5.116, 8.289], [14.328, 10.625, 13.973], [9.849, 3.128, 4.493], [11.765, 11.965, 2.419]]}}, "structure_relaxed_by_dft": {"cubic_cell_side_angstrom": 14.478, "positions_angstrom": {"S": [[13.856, 2.886, 4.147], [8.485, 7.24, 13.679], [8.751, 10.699, 6.857], [12.326, 13.58, 7.973], [7.252, 1.179, 0.249], [13.931, 8.616, 3.255], [12.985, 6.351, 10.412], [6.143, 9.163, 4.735], [5.673, 6.936, 1.778], [10.594, 14.364, 14.42], [1.39, 8.978, 10.319], [1.429, 1.241, 9.135], [10.935, 9.501, 12.416], [13.16, 14.391, 11.375], [0.458, 14.181, 2.093], [1.15, 6.345, 12.667], [5.797, 2.152, 5.784]], "Sb": [[0.206, 1.991, 6.312], [0.152, 10.907, 2.436], [5.439, 14.195, 5.449], [12.835, 14.399, 3.562], [9.275, 5.603, 3.326], [4.987, 10.692, 3.17], [9.813, 4.677, 11.016], [10.097, 4.49, 8.079], [12.609, 10.183, 6.494], [11.666, 11.961, 12.254], [10.715, 5.968, 13.46], [3.067, 10.673, 11.81], [2.5, 10.303, 5.923], [10.806, 0.493, 9.409], [1.063, 3.063, 10.809], [0.327, 5.264, 8.934], [9.175, 9.036, 3.306], [14.072, 8.505, 11.962], [7.372, 6.185, 11.121], [6.718, 13.067, 7.879], [8.24, 13.556, 13.988], [5.622, 9.22, 0.697], [14.213, 13.167, 9.561], [10.455, 10.772, 8.668], [3.812, 1.522, 8.362], [10.168, 2.16, 12.311], [9.361, 12.738, 10.595], [13.521, 2.446, 0.491], [1.012, 8.089, 7.084], [10.422, 11.235, 4.956], [12.985, 5.087, 4.893], [8.577, 0.767, 7.541], [11.593, 6.981, 8.394], [9.127, 3.759, 0.118], [13.925, 14.145, 14.132], [5.381, 9.285, 8.627], [9.013, 9.624, 13.882], [13.584, 7.3, 1.223], [3.039, 6.345, 14.359], [5.648, 1.943, 12.855], [7.672, 7.825, 7.549], [5.152, 14.057, 10.084], [4.88, 7.071, 4.09], [3.084, 12.975, 0.835], [10.175, 14.164, 5.394], [2.575, 6.643, 10.473], [5.08, 8.505, 11.388], [8.337, 0.323, 3.298], [1.885, 2.853, 0.067], [6.355, 3.165, 3.599], [9.32, 8.326, 9.875], [1.232, 6.223, 4.856], [2.394, 1.922, 2.804], [10.73, 1.423, 1.967]], "Se": [[1.238, 5.618, 1.623], [4.374, 0.386, 2.048], [12.523, 3.499, 12.823], [4.074, 4.047, 2.728], [6.966, 5.463, 4.876], [10.885, 9.035, 1.412], [12.191, 5.374, 2.364], [3.049, 14.253, 6.434], [13.103, 10.755, 10.391], [3.068, 8.931, 0.117], [2.755, 9.298, 3.498]], "Te": [[10.632, 7.452, 5.184], [8.049, 12.266, 2.075], [6.487, 4.528, 13.649], [2.199, 4.021, 6.489], [5.179, 12.077, 13.577], [7.278, 10.404, 11.333], [0.185, 11.94, 5.585], [3.729, 7.144, 7.615], [7.343, 1.867, 10.619], [2.091, 0.222, 13.21], [3.198, 12.041, 9.347], [12.704, 2.934, 8.228], [3.781, 3.73, 10.823], [6.98, 5.154, 8.439], [0.111, 10.667, 14.022], [9.953, 3.221, 4.707], [11.958, 12.001, 2.337]]}}, "run_times": ["melt and quench on a learned NEP in LAMMPS, and an anneal on PET-MAD-S 1.6, 6 runs (99 to 101 atoms): 1,184 to 1,487 s each on 4 vCPUs (AMD EPYC).", "r²SCAN+rVV10 relaxation in VASP, 5 runs (99 to 101 atoms): 698 to 1,255 s each on 16 vCPUs (AMD EPYC, Intel Xeon).", "r²SCAN response to a field in VASP, with no result, 2 runs: 89 to 139 s each on 16 vCPUs (AMD EPYC, Intel Xeon).", "r²SCAN+rVV10 elastic constants in VASP, 5 runs (99 to 101 atoms): 1,057 to 2,829 s each on 16 vCPUs (AMD EPYC).", "HSE06 levels in VASP, 3 runs (99 to 101 atoms): 249 to 310 s each on 16 vCPUs (AMD EPYC).", "r²SCAN optical spectrum in VASP, 3 runs (99 to 101 atoms): 528 to 1,248 s each on 16 vCPUs (AMD EPYC).", "r²SCAN response to a field in VASP (101 atoms): 4,306 s on 16 vCPUs (AMD EPYC).", "r²SCAN+rVV10 force constants in VASP (101 atoms): 1,021 s on 16 vCPUs (AMD EPYC)."]}